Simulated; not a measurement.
{"formula": "Li4TcH6", "space_group": "C2/c", "property": "refractive index and optical absorption", "method": {"name": "r²SCAN by independent particles, moved to HSE06's gap, without excitons, local fields, phonons or spin–orbit coupling", "program": "dft", "known_error": "We have no test on magnets, and in our tests on 54 other crystals with direct gaps over 1.2 eV, it missed the refractive index measured below the gap by 3% on average."}, "notes": ["The onsets share the error of HSE06's gap. In our one test on a magnet of a 4d or 5d metal HSE06's gap was about 2 eV wider than the measured one, and in 44 magnetic insulators of 3d metals it missed by 0.7 eV on average.", "Coordinates of k are in the reciprocal axes of the conventional cell.", "The remaining notes are on the crystal's structure and ground state.", "r²SCAN can choose the wrong magnetic order, or give one to a crystal that really has none."], "caution": "Some of these results are doubtful; see the notes after them.", "structure": {"cell": {"a": 8.294, "b": 8.154, "c": 5.746, "beta": 91.15}, "sites": [["Li", "4e", 0, 0.1194, 0.25], ["Li", "4e", 0, 0.7611, 0.25], ["Li", "8f", 0.1715, 0.4234, 0.4076], ["Tc", "4c", 0.25, 0.25, 0], ["H", "8f", 0.0705, 0.362, 0.0414], ["H", "8f", 0.1222, 0.0797, 0.9441], ["H", "8f", 0.2397, 0.2887, 0.6971]], "relaxed_in": "r²SCAN", "starting_structure": "a guess, made by putting other elements into another crystal's structure, and relaxing or resizing it with learned potentials"}, "values": {"refractive_index_at_long_wavelengths": 2.19, "electronic_permittivity": 4.78, "refractive_index_at_589_nm": 1.9, "refractive_index_at_589_nm_by_polarisation": {"along b": 2.12, "at 12° from c": 1.79, "at 13° from a": 2.06}, "birefringence_at_long_wavelengths": 0.227, "birefringence_at_589_nm": 0.33, "abbe_number": null, "onset_of_direct_absorption_at_1_per_μm_eV": 1.64, "onset_above_band_gap_eV": 0.1, "onset_of_direct_absorption_at_10_per_μm_eV": 1.83, "direct_absorption_at_589_nm_per_μm": 30, "efficiency_of_an_ideal_solar_cell_0.5_μm_thick_by_direct_absorption_percent": 20.0}, "ground_state": {"method": "r²SCAN", "program": "dft", "energy_above_hull_meV_per_atom": 47, "magnetic_order": "ferromagnetic", "kind_of_order_is_decided_in_this_method": false}, "notes_on_the_results": {"notes": ["Every transition is moved up by 1.04 eV, which makes the least direct gap 1.61 eV, as in HSE06. The band gap in HSE06 is 1.54 eV, and without phonons nothing is absorbed between the two.", "The transition across r²SCAN's least direct gap, at the zone-boundary point k = (1, 0, 0), is forbidden or nearly so: its Kane energy 2|p|²/m is under 0.01 eV. No transition at that point up to 3.0 eV higher has a mean Kane energy of 1 eV.", "Some polarisation reaches 1 per μm at 1.63 eV, and at 1.82 eV all of them do, a spread of 0.19 eV. The first polarisation lies along b and the last at 5° from a, 90° apart.", "Up to 9 eV, the mean ε₂, smoothed by 0.1 eV, has peaks of 5.1 at 2.0 eV, 1.3 at 4.4 eV and 7.9 at 6.5 eV.", "Light of 589 nm lies above the direct gap, so the index there is the real part of a complex one, which we haven't tested and which can change fast with the wavelength. The mean index doesn't rise from 656 nm to 486, where it is 2.87 and 1.78, so it has no Abbe number.", "Sunlight (AM1.5G) offers 27.7 mA/cm² above the band gap of 1.54 eV, of which a film 500 nm thick on a mirror, with no reflection at its front, absorbs 17.7 by direct transitions. With only the radiative loss of a perfect absorber with that gap, a film's efficiency would be 20.0%. That is as uncertain as the absorption near the edge.", "The shift exceeds the gap that it corrects, so the strength of the absorption near the edge is uncertain. Where that absorption is strong, the index is uncertain too, even at long wavelengths. In a magnet one shift for all transitions is crude, and those within an ion's own shell, which colour many such crystals, are missing.", "HSE06 can hold up moments and open a false gap in a compound of a 4d or 5d metal that is really a metal, as many ruthenates and molybdates are.", "The remaining notes are on the crystal's structure and ground state.", "The crystal's relaxation began in space group R-3c with 22 atoms in the primitive cell, and didn't keep that symmetry.", "The magnetic order is undecided, since the lowest states are too close to rank with confidence.", "The gap depends on the order: in r²SCAN and on the same k-points, another state, with opposed spins and no net moment, has a gap that is 0.21 eV wider.", "Without a U, the gap in r²SCAN of a compound with moments on an open d shell can be several times too narrow."]}, "run_times": {"this_property": ["HSE06 single point with band energies (22 atoms, 36 k-points, bands at 5 k-points, spin-polarised): 56 s on 16 vCPUs (Intel Xeon).", "r²SCAN single point with independent-particle optics (22 atoms, 200 k-points, 100-point k-mesh for the optics, 95 bands, k·p interpolation between the k-points, spin-polarised): 41 s on 16 vCPUs (Intel Xeon).", "r²SCAN single point with independent-particle optics (22 atoms, 200 k-points, 1 k-point for the optics, 37 empty bands, spin-polarised): 36 s on 16 vCPUs (Intel Xeon).", "Together these used 35 vCPU-minutes."]}}